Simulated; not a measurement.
{"material": "amorphous Al₅₁Hf₂₆Y₂₃ oxide", "family": "amorphous high-κ oxides", "design": {"base": "Al", "second": "Y", "second_percent": 23, "third": "Hf", "third_percent": 26, "fourth": null, "fourth_percent": 0, "nitrogen": 0}, "nominal_atomic_percent": {"Al": 19.39, "Hf": 9.89, "O": 61.98, "Y": 8.75}, "method": "One cell of this glass, which learned potentials quenched from the melt and DFT then relaxed. One cell's values scatter about the glass's. Springs kept the hot anions from pairing. So fast a quench leaves more disorder than a real glass has, and the composition may really crystallise or unmix. VASP then calculated the cells in r²SCAN+rVV10 at one k-point, without spin. A cell counts as relaxed if no force is over 0.15 eV/Å. A learned potential proposes how the ions follow a strain or a field, and directions in which it slides are pinned. That can leave one cell's modulus a fifth too high. The moduli are Voigt's averages, an upper bound. Neighbours are counted within 1.32 times the cation's usual distance to its three nearest anions, and their means are over the cations. The mean bond length averages each kind of bond's median. The formation energy is from the elements' crystals and molecules, whose runs had their own cutoff and k-meshes, with no correction. The electrons' responses are plain r²SCAN's. The spectrum is of independent electrons on a finer mesh, with the empty bands raised by HSE06's shift. Tauc's line is fitted where α is 30,000 to 200,000 per cm, and no gap is given where it ends well below the cells' lowest transitions. The index is at 633 nm, from ε∞ in a finite field, with that spectrum's dispersion.", "check_against_measurements": {"summary": "Against measurements on dense films and bulk glasses of oxides and oxynitrides, this method's mean error, and its root-mean-square error in a change, were: density 1% low and 5% (45 cases); Young's modulus 18% low and 21% (29 cases); index 1% high and 3% (34 cases); dielectric constant κ 3% low and 37% (76 cases); Tauc gap 13% low and 23% (31 cases, and 1 with no value). Over amorphous materials of all sorts, they were 1% high and 2% for 50 bond lengths, and 1% high and 13% for 53 coordination numbers. No formation energy or thermal conductivity was compared.", "properties": {"density": {"bar": "met", "least_change_taken_as_resolved": "12%"}, "Young's modulus": {"bar": "missed, with an error in a change of 21% (23% among films), against a bar of 11% and 64% for predicting no change", "least_change_taken_as_resolved": "26%"}, "refractive index": {"bar": "missed, with an error in a change of 4.1% among films, against a bar of 3.5% and 19% for predicting no change", "least_change_taken_as_resolved": "7%"}, "dielectric constant κ": {"bar": "missed, with an error in a change of 37% (45% among films), against a bar of 15% and 90% for predicting no change", "least_change_taken_as_resolved": "57%"}, "Tauc gap": {"bar": "missed, with an error in a change of 23%, against a bar of 9% and 39% for predicting no change", "least_change_taken_as_resolved": "26%"}, "mean bond length": {"bar": "missed, with an error in a change of 2.7% among films, against a bar of 2% and 22% for predicting no change", "least_change_taken_as_resolved": "4%"}, "mean coordination number": {"bar": "missed, with an error in a change of 13% (15% among films), against a bar of 10% and 69% for predicting no change", "least_change_taken_as_resolved": "17%"}}}, "atoms_in_the_cell": {"Al": 19, "Hf": 10, "O": 62, "Y": 9}, "density_g_per_cm3": 5.508, "youngs_modulus_gpa": 116.175, "mean_coordination": 5.447, "mean_bond_length_angstrom": 2.034, "formation_energy_ev_per_atom": -3.502, "static_dielectric_constant": 13.715, "refractive_index": 1.867, "tauc_gap_ev": 5.732, "bulk_modulus_gpa": 108.741, "shear_modulus_gpa": 43.941, "electronic_dielectric_constant": 3.407, "hse06_gap_between_levels_at_gamma_ev": 5.055, "failures": [], "structure_from_the_learned_potential": {"cubic_cell_side_angstrom": 10.751, "positions_angstrom": {"Al": [[8.051, 2.386, 5.142], [3.851, 3.004, 7.829], [9.408, 9.012, 2.284], [2.792, 9.247, 10.33], [1.29, 7.354, 1.309], [9.411, 4.948, 5.797], [7.678, 5.755, 10.691], [1.734, 0.576, 1.599], [8.003, 7.454, 7.484], [1.979, 8.928, 5.259], [0.828, 3.368, 7.797], [2.384, 6.197, 9.295], [8.753, 8.255, 10.099], [6.521, 7.315, 3.308], [9.131, 3.105, 9.706], [4.43, 0.139, 8.053], [1.416, 3.634, 3.44], [3.41, 6.395, 3.763], [1.715, 0.775, 9.271]], "Hf": [[0.317, 0.491, 4.558], [9.218, 2.037, 2.424], [3.922, 2.413, 0.758], [9.547, 5.921, 2.307], [6.259, 4.305, 2.959], [0.833, 3.823, 0.559], [6.304, 2.612, 9.346], [5.712, 7.755, 9.301], [0.757, 8.642, 7.783], [1.854, 5.623, 6.133]], "O": [[2.391, 4.797, 10.356], [9.655, 1.922, 4.547], [7.702, 4.159, 9.836], [6.984, 5.691, 4.208], [1.701, 1.648, 0.109], [3.313, 8.09, 4.378], [3.788, 1.442, 6.947], [8.106, 8.928, 6.422], [5.84, 1.647, 0.392], [6.168, 8.196, 4.757], [2.067, 10.303, 4.134], [2.674, 9.07, 6.881], [7.745, 6.926, 9.169], [9.035, 6.826, 0.434], [5.015, 6.238, 2.893], [8.985, 9.468, 0.67], [6.118, 6.536, 0.204], [1.205, 9.817, 9.306], [6.086, 8.947, 2.314], [8.321, 7.693, 3.018], [2.078, 9.65, 1.187], [4.085, 6.539, 9.104], [0.241, 0.882, 2.466], [2.483, 4.072, 7.49], [4.943, 4.007, 1.373], [7.854, 4.965, 1.674], [6.234, 6.909, 7.285], [0.492, 5.713, 1.131], [5.194, 9.316, 7.896], [4.953, 10.67, 4.276], [1.659, 2.234, 4.49], [9.072, 6.418, 6.641], [9.622, 9.845, 3.865], [3.363, 0.079, 9.452], [2.771, 7.017, 2.169], [7.943, 0.494, 2.379], [9.844, 5.727, 4.283], [0.213, 4.298, 6.397], [1.0, 7.42, 5.557], [7.41, 0.941, 5.841], [10.751, 7.857, 2.39], [5.495, 3.638, 7.712], [3.849, 5.99, 5.725], [2.329, 3.391, 1.912], [2.111, 5.119, 4.126], [1.405, 6.636, 7.928], [3.443, 0.947, 2.119], [5.118, 3.486, 4.461], [9.691, 2.659, 0.548], [10.684, 3.839, 9.26], [0.285, 9.789, 6.101], [5.956, 0.919, 8.42], [1.036, 1.679, 7.991], [7.23, 9.292, 9.614], [4.092, 2.718, 9.546], [1.975, 7.559, 10.405], [9.637, 8.528, 8.545], [7.624, 2.888, 3.461], [8.268, 1.808, 8.937], [10.593, 3.787, 2.591], [4.476, 8.747, 10.738], [8.082, 3.847, 6.082]], "Y": [[3.83, 1.638, 4.685], [7.772, 10.661, 7.803], [6.014, 5.002, 6.108], [6.792, 10.331, 0.759], [3.914, 9.426, 2.695], [4.661, 8.093, 6.215], [9.626, 7.893, 5.014], [4.141, 6.007, 0.745], [7.061, 10.133, 4.3]]}}, "structure_relaxed_by_dft": {"cubic_cell_side_angstrom": 10.723, "positions_angstrom": {"Al": [[8.012, 2.384, 5.13], [3.85, 3.003, 7.799], [9.384, 8.997, 2.269], [2.776, 9.216, 10.299], [1.287, 7.35, 1.309], [9.391, 4.932, 5.782], [7.663, 5.738, 10.669], [1.722, 0.572, 1.607], [8.024, 7.462, 7.491], [1.967, 8.922, 5.244], [0.83, 3.36, 7.768], [2.377, 6.154, 9.266], [8.74, 8.226, 10.075], [6.513, 7.29, 3.278], [9.112, 3.101, 9.67], [4.408, 0.145, 8.046], [1.408, 3.625, 3.436], [3.399, 6.381, 3.764], [1.689, 0.762, 9.253]], "Hf": [[0.308, 0.501, 4.553], [9.186, 2.041, 2.415], [3.904, 2.404, 0.75], [9.532, 5.895, 2.3], [6.231, 4.294, 2.946], [0.831, 3.804, 0.558], [6.284, 2.619, 9.323], [5.7, 7.722, 9.269], [0.763, 8.603, 7.745], [1.854, 5.608, 6.114]], "O": [[2.385, 4.755, 10.325], [9.618, 1.926, 4.547], [7.682, 4.15, 9.803], [6.984, 5.674, 4.178], [1.686, 1.641, 0.114], [3.293, 8.072, 4.378], [3.784, 1.438, 6.93], [8.085, 8.919, 6.4], [5.819, 1.651, 0.402], [6.176, 8.159, 4.734], [2.053, 10.281, 4.106], [2.662, 9.062, 6.876], [7.729, 6.886, 9.157], [9.03, 6.805, 0.437], [4.998, 6.212, 2.894], [8.975, 9.451, 0.653], [6.11, 6.529, 0.226], [1.185, 9.777, 9.283], [6.075, 8.921, 2.298], [8.305, 7.665, 2.987], [2.054, 9.615, 1.182], [4.077, 6.499, 9.074], [0.23, 0.892, 2.464], [2.482, 4.065, 7.466], [4.931, 4.002, 1.353], [7.838, 4.932, 1.657], [6.232, 6.921, 7.275], [0.513, 5.703, 1.144], [5.167, 9.296, 7.894], [4.919, 10.593, 4.309], [1.647, 2.23, 4.489], [9.046, 6.399, 6.622], [9.577, 9.83, 3.85], [3.341, 0.083, 9.445], [2.769, 7.024, 2.169], [7.911, 0.493, 2.355], [9.841, 5.715, 4.277], [0.217, 4.282, 6.373], [0.996, 7.414, 5.564], [7.368, 0.943, 5.826], [0.004, 7.846, 2.396], [5.493, 3.633, 7.682], [3.846, 5.982, 5.71], [2.321, 3.371, 1.916], [2.102, 5.115, 4.106], [1.4, 6.605, 7.908], [3.438, 0.934, 2.116], [5.113, 3.473, 4.457], [9.663, 2.663, 0.542], [10.665, 3.835, 9.231], [0.284, 9.768, 6.078], [5.936, 0.91, 8.428], [1.025, 1.667, 7.963], [7.219, 9.249, 9.58], [4.087, 2.717, 9.512], [1.977, 7.52, 10.375], [9.597, 8.476, 8.499], [7.587, 2.871, 3.452], [8.248, 1.799, 8.918], [10.557, 3.778, 2.589], [4.455, 8.715, 10.711], [8.058, 3.84, 6.071]], "Y": [[3.82, 1.621, 4.663], [7.75, 10.64, 7.777], [6.019, 5.019, 6.097], [6.758, 10.31, 0.736], [3.898, 9.379, 2.679], [4.667, 8.106, 6.184], [9.59, 7.875, 4.99], [4.125, 6.002, 0.742], [7.045, 10.106, 4.278]]}}, "run_times": ["melt and quench on the learned potential PET-MAD-S 1.6 (with VASP's single points, to correct its pressure), 6 runs (97 to 100 atoms): 6,262 to 12,706 s each on 4 vCPUs (AMD EPYC).", "r²SCAN+rVV10 relaxation in VASP, 6 runs (97 to 100 atoms): 306 to 577 s each on 16 vCPUs (AMD EPYC, Intel Xeon).", "r²SCAN response to a field in VASP, 4 runs (100 atoms): 783 to 2,459 s each on 16 vCPUs (AMD EPYC, Intel Xeon).", "r²SCAN+rVV10 force constants in VASP, 4 runs (100 atoms): 438 to 659 s each on 16 vCPUs (AMD EPYC, Intel Xeon).", "r²SCAN+rVV10 elastic constants in VASP, 6 runs (97 to 100 atoms): 642 to 1,635 s each on 16 vCPUs (AMD EPYC, Intel Xeon).", "HSE06 levels in VASP, 4 runs (100 atoms): 145 to 380 s each on 16 vCPUs (AMD EPYC, Intel Xeon).", "r²SCAN optical spectrum in VASP, 4 runs (100 atoms): 532 to 862 s each on 16 vCPUs (AMD EPYC, Intel Xeon)."]}